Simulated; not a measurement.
{"formula": "Pb2B2O5", "space_group": "P1", "property": "point defect", "of": {"defect": "Tl on Pb's site", "site": ["Pb", "1a", 0.566, 0.9541, 0.8559]}, "method": {"name": "DD-RSH-CAM supercell at one k-point, with the atoms held where r²SCAN left them after a search in PBEsol, and corrected for its size", "program": "VASP 6.6.1, with our DFT code for the band gap and the permittivities, and pydefect 0.10.1 for the correction", "known_error": "Four deep acceptors' levels were 0.4 to 1.2 eV deeper than measured."}, "notes": ["Charges from +1 to −1 were calculated, in a supercell of 108 atoms whose images lie 11.7 Å apart. There, at one mean-value k-point, away from Γ, VASP relaxed ten defect structures with PBEsol, and then, with r²SCAN, the best at each charge that the defect held. A relaxation stops, often at its first step in the second functional, once it is predicted to gain under 4 meV more in the first or 8 meV in the second, and that gain is counted. One that runs out of steps may have up to 50 meV left. The size correction (after Kumagai and Oba) uses a static permittivity of 10.8 to 16.0 by axis. Of three sites it is on the one that is lowest at a charge of −1, by 0.04 and 0.04 eV in PBEsol. Its other charges were started only there, and on another site its levels may differ. Of the six sites that Pb has, only three were calculated.", "Spin–orbit coupling is left out, and could move a level in the 6p shell of Tl by half an eV or more, though hardly one in its 6s shell.", "Only the nearest neighbours are listed, so longer bonds may be left out.", "In our tests on nine oxides of Zn, Cd or main-group metals, DD-RSH-CAM's gap was always wider than the measured one, by 0.7 eV on average. So this gap may be too wide, and levels may lie nearer one edge or both than is given.", "The remaining notes are on the crystal's structure and ground state.", "The gap in r²SCAN is typically 20 to 30% too narrow, by our tests.", "With spin–orbit coupling a gap in r²SCAN is usually too narrow, so it needn't be nearer the real one than the gap without."], "caution": "Some of these results are doubtful; see the notes after them.", "values": {"host_band_gap_eV": 4.71, "stable_charges": [1, -1], "further_charges_may_be_stable": true, "transition_levels": [{"charges": "+1/-1", "above_valence_band_eV": 1.52, "below_conduction_band_eV": 3.19}]}, "structure": {"cell": {"a": 6.999, "b": 7.243, "c": 7.843, "alpha": 76.39, "beta": 76.63, "gamma": 73.66}, "sites": [["Pb", "1a", 0, 0, 0], ["Pb", "1a", 0.0168, 0.0841, 0.4871], ["Pb", "1a", 0.1926, 0.5564, 0.328], ["Pb", "1a", 0.566, 0.9541, 0.8559], ["Pb", "1a", 0.6642, 0.4707, 0.6621], ["Pb", "1a", 0.7514, 0.4872, 0.1711], ["B", "1a", 0.0431, 0.6396, 0.7983], ["B", "1a", 0.1895, 0.3099, 0.6991], ["B", "1a", 0.2023, 0.3453, 0.0069], ["B", "1a", 0.4906, 0.8596, 0.3942], ["B", "1a", 0.5234, 0.1634, 0.1583], ["B", "1a", 0.53, 0.1572, 0.4825], ["O", "1a", 0.0334, 0.2586, 0.0983], ["O", "1a", 0.0455, 0.1889, 0.7305], ["O", "1a", 0.0782, 0.5215, 0.6735], ["O", "1a", 0.117, 0.562, 0.9557], ["O", "1a", 0.305, 0.266, 0.8427], ["O", "1a", 0.3255, 0.2877, 0.5236], ["O", "1a", 0.3445, 0.3235, 0.1262], ["O", "1a", 0.4699, 0.9702, 0.2272], ["O", "1a", 0.4866, 0.6675, 0.4335], ["O", "1a", 0.5153, 0.9504, 0.5223], ["O", "1a", 0.614, 0.2102, 0.2933], ["O", "1a", 0.6627, 0.1712, 0.5965], ["O", "1a", 0.6709, 0.1463, 0.9938], ["O", "1a", 0.9023, 0.4318, 0.407], ["O", "1a", 0.9314, 0.8271, 0.7695]], "relaxed_in": "r²SCAN", "starting_structure": "a calculated one from the Materials Project"}, "ground_state": {"method": "r²SCAN", "program": "our DFT code", "energy_above_hull_meV_per_atom": 0, "magnetic_order": "none"}, "notes_on_the_results": {"notes": ["VASP then ran DD-RSH-CAM on three of the defect's structures and on the perfect cell, with the atoms held. Those are the states that were stable in r²SCAN or might become so, and the hybrid hasn't tested any other charge. The valence-band top is the perfect cell's highest level, moved by r²SCAN's step from its k-point to the true top, and the gap of 4.7 eV is DD-RSH-CAM's by our DFT code. These values leave out spin–orbit coupling, which narrows the ground state's gap by 0.14 eV. DD-RSH-CAM's share of exact exchange falls from 100% at short range to 24% at long range, which is the inverse of the crystal's electronic permittivity, and is half way between at 0.4 Å.", "As the Fermi level rises through the gap, the defect's charge goes from +1 to −1. (+1/−1) lies 1.52 eV above the valence-band top and 3.19 eV below the conduction-band bottom. It takes more than one electron at once, but there the charge 0 lies 0.02 eV higher, so near that a negative U isn't shown.", "Counting from the valence-band top, the study from r²SCAN's energies, in HSE06's gap of 3.8 eV, has (+1/0) at 0.78 eV; (0/−1) at 0.98 eV. That puts (+1/0) 2.99 eV and (0/−1) 2.79 eV below HSE06's conduction-band bottom.", "At a charge of −1, it has 6 O at 2.61 to 2.85 Å and 2 B at 3.12 to 3.16 Å, where Pb had 6 O at 2.30 to 2.86 Å and 2 B at 2.98 to 3.02 Å, and lies 0.3 Å off the site. At a charge of +1, it has 5 O at 2.16 to 2.60 Å, where Pb had 5 O at 2.30 to 2.73 Å, and lies 0.4 Å off the site.", "At a charge of +1, DD-RSH-CAM leaves a force of 1.1 eV/Å, net of any in the perfect cell, on an atom, so that state might gain up to some tenths of an eV by relaxing."]}, "run_times": {"this_property": ["Our DFT code, r²SCAN DFPT permittivity and Born charges with their ground state (27 atoms, 36 k-points, further k-points of its own for the field's response): 22 s on 16 vCPUs (AMD EPYC).", "Our DFT code, RPA@r²SCAN dielectric matrix at one q-point with its ground state (27 atoms, 2 k-points, 1,523 empty bands, 150 eV screening cutoff): 48 s on 16 vCPUs (Intel Xeon).", "Our DFT code, DD-RSH-CAM single point (27 atoms, 18 k-points): 2.0 min on 16 vCPUs (Intel Xeon).", "Our DFT code, DD-RSH-CAM's screened stand-in single point with band energies (27 atoms, 18 k-points, bands at 4 k-points): 2.9 min on 16 vCPUs (Intel Xeon).", "Our DFT code, r²SCAN single point (27 atoms, 36 k-points): 12 s on 16 vCPUs (AMD EPYC).", "Our DFT code, HSE06 single point with band energies (27 atoms, 18 k-points, bands at 4 k-points): 3.3 min on 16 vCPUs (AMD EPYC).", "Our DFT code, r²SCAN single point with band energies (27 atoms, 60 k-points, bands at 4 k-points): 17 s on 16 vCPUs (AMD EPYC).", "Our DFT code, r²SCAN DFPT Γ-point phonons, permittivity and Born charges with their ground state (27 atoms, 36 k-points, further k-points of its own for the field's response): 1.8 min on 16 vCPUs (AMD EPYC).", "pydefect, finite-size charge corrections, 11 runs: 2 to 3 s each on 4 vCPUs, summing to 26 s.", "Its runs, timed or not, include those on the perfect crystal, and the semilocal search for the defect's structures."]}}